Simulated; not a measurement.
{"formula": "WS2", "space_group": "P6_3/mmc", "property": "point defect", "of": {"defect": "W vacancy"}, "method": {"name": "r²SCAN+rVV10 supercell at one k-point, searched from several starting structures in PBEsol, corrected for its size, and set against HSE06's band edges", "program": "VASP 6.6.1, with our DFT code for the band edges and the permittivity, our DFT code for the search for higher spins, and pydefect 0.10.1 for the correction", "known_error": "This sort of defect wasn't checked systematically, but donors' levels deeper than 0.1 eV were 0.4 eV from measured ones on average, and anion vacancies' 0.6 eV; formation energies were 0.5 eV off for Schottky and Frenkel pairs, nearly all in halides, and a like calculation of neutral oxygen vacancies was 0.8 eV off."}, "notes": ["Charges from +2 to −4 were calculated, in a supercell of 54 atoms whose images lie 9.5 Å apart. There, at one mean-value k-point, away from Γ, VASP relaxed 43 defect structures with PBEsol, and then, with r²SCAN+rVV10, the best at each charge that the defect held. A relaxation stops, often at its first step in the second functional, once it is predicted to gain under 4 meV more in the first or 8 meV in the second, and that gain is counted. One that runs out of steps may have up to 50 meV left. The size correction (after Kumagai and Oba) uses a static permittivity of 5.2 to 13.2 by axis.", "The remaining notes are on the crystal's structure and ground state.", "A crystal with this formula and space group has been made, but this one began from another, predicted structure, and needn't have the same arrangement of atoms.", "The gap in r²SCAN+rVV10 is typically 20 to 30% too narrow, by our tests."], "caution": "Some of these results are doubtful; see the notes after them.", "structure": {"cell": {"a": 3.173, "c": 12.623}, "sites": [["W", "2b", 0, 0, 0.25], ["S", "4f", "1/3", "2/3", 0.1263]], "relaxed_in": "r²SCAN+rVV10", "starting_structure": "a calculated one from the Open Quantum Materials Database"}, "values": {"host_band_gap_eV": 1.66, "stable_charges": null, "transition_levels": [{"charges": "0/-1", "above_valence_band_eV": null, "below_conduction_band_eV": null}, {"charges": "-1/-2", "above_valence_band_eV": null, "below_conduction_band_eV": null}, {"charges": "-2/-3", "above_valence_band_eV": 1.58, "below_conduction_band_eV": 0.08}], "formation_energy_with_fermi_level_at_valence_band_top_eV": {"0": null, "-1": null, "-2": 5.51, "-3": 7.1, "-4": 8.87}, "formation_energy_with_fermi_level_in_mid_gap_eV": null, "growth_for_these_energies": {"favours_the_defect": "most", "chemical_potentials_from_elements_at_0_K_eV": {"W": -2.73}, "in_equilibrium_with": ["elemental S"]}, "opposite_growth": {"chemical_potentials_from_elements_at_0_K_eV": {"W": 0.0}, "in_equilibrium_with": ["elemental W"], "adds_to_formation_energy_eV": 2.73}}, "ground_state": {"method": "r²SCAN+rVV10", "program": "our DFT code", "energy_above_hull_meV_per_atom": 6, "magnetic_order": "none"}, "notes_on_the_results": {"notes": ["Aligned by the mean electrostatic potential, HSE06's valence-band top lies 0.23 eV below r²SCAN+rVV10's, and its conduction-band bottom 0.19 eV above r²SCAN+rVV10's, whose gap is 1.23 eV with the supercell's settings. These values leave out spin–orbit coupling, which narrows the ground state's gap by 0.06 eV. Unless it is said below, a deep level stays put while those edges move, so its depth changes by that edge's shift.", "It isn't known whether the defect can turn positive.", "At a charge of −3, with one unpaired electron and 57% of the atoms' spin on two W, its 6 nearest S (at first 2.41 Å away) move by under 0.05 Å on average. At a charge of −2, with two unpaired electrons and 78% of the atoms' spin on six W, its 6 nearest S (at first 2.41 Å away) move by under 0.05 Å on average. At a charge of −1, with one unpaired electron and 75% of the atoms' spin on four W, its 6 nearest S (at first 2.41 Å away) move by up to 0.1 Å outwards and 0.1 Å inwards. At a charge of 0, its 6 nearest S (at first 2.41 Å away) move by under 0.05 Å on average.", "Where a closed shell's last filled and first empty orbitals lay close in energy and were at least partly localised, our DFT code relaxed it in r²SCAN+rVV10 both without spin and as a triplet. For the charge of 0, where they lay 0.41 eV apart, the triplet lies 0.08 eV higher than the closed shell. So the spin at 0 is unsure in r²SCAN+rVV10. For the charge of −4, where they lay 0.19 eV apart, the triplet lies 0.14 eV higher than the closed shell once the spread carriers have moved with the band edges (0.05 eV lower before). So the spin at −4 is unsure in r²SCAN+rVV10. No state with opposed spins and no net moment was sought.", "The following capture's numbers are only for information, and aren't settled, since the energy of one of its two charges isn't. At a charge of −2 the defect can capture a hole from the valence-band top, which frees 1.07 eV. The atoms then move, by 2.3 amu^½ Å in mass-weighted distance, and give 0.07 eV to phonons, so the emission peaks at 1.00 eV. They relax too little within the cell for the phonons' energy to be told from noise, but by a classical estimate the band is 0.14 eV wide at half its height at 300 K. As it came, that energy is 28 meV, for a Huang–Rhys factor of 2.4, which is only for information. The two states' parabolas cross 3.8 eV up, which is the classical barrier to capture without light. Any error in HSE06's gap passes into these energies. With so little relaxation the barrier can't be told from noise either. In our tests in GaN, this method's emission peaks were 0.15 to 0.9 eV too low.", "At a charge of −2 or above, the vacancy's holes can bond the anions around it in many ways. So further starting structures brought those anions together, or moved one towards the empty site. The most promising new structures, if any, were also relaxed in r²SCAN+rVV10, and count where it finds them clearly lower. A still lower one isn't ruled out. The spin isn't settled, since with two unpaired electrons the charge of 0 lies only about 0.05 eV higher than with none; and with three unpaired electrons the charge of −1 lies only about 0.11 eV higher than with one; and with no unpaired electrons the charge of −2 lies only about 0.01 eV higher than with two; and with three unpaired electrons the charge of −3 lies only about 0.08 eV higher than with one. That near the conduction-band bottom, and at so high a charge, (−2/−3) may not lie in the gap at all, given the error of the correction for the cell's size. Not every starting structure settled in the search for a distortion that traps a hole at a charge of −4, so a lower state at a charge of −3 may have been missed.", "This method gives each carrier all of its band edge's move from r²SCAN to HSE06, or none of it, though a carrier may really take a part. Carriers that several atoms near the defect share are given none, which may leave the calculated state too low at a charge of +2, +1, 0 and −1. Carriers in a wide orbital are given all of it, which raises the calculated state by 0.5 eV at a charge of +2, and may be too much. So the energy at a charge of +2, +1, 0 or −1 turns on that, and isn't settled. That leaves the list of stable charges, the formation energy in mid-gap and the levels (0/−1) and (−1/−2) unsettled.", "These numbers aren't settled, and are only for information. The charges that came out stable are 0, −1, −2 and −3. With the Fermi level at the valence-band top, the formation energy came out at 5.15 eV at a charge of +2, 4.16 eV at +1, 4.04 eV at 0 and 4.45 eV at −1. Counted from the valence-band top, the runs put the level (0/−1) at 0.41 eV and the level (−1/−2) at 1.07 eV. In mid-gap the formation energy came out at 3.62 eV.", "At a charge of −4, where it isn't stable, the last carriers may be the band's own, which only so small a cell holds near the defect. The size correction reaches 2.8 eV, so the energy at a charge of −3 and −4 is less sure. The level (−2/−3) lies inside r²SCAN's own conduction band, and would leave the gap if it moved with that edge to HSE06's. Each charge's spin was chosen at a k-point that splits degenerate levels, and in PBEsol unless another came close there or a triplet was run as above, so a higher one may be the true one.", "The remaining notes are on the crystal's structure and ground state.", "The crystal lies 6 meV per atom above another structure of this formula, a measured one (COD 9012191) in space group P6_3/mmc too but with its atoms arranged differently."]}, "run_times": {"this_property": ["Our DFT code, r²SCAN single point, 2 runs (6 atoms): 3 s (98 k-points) and 4 s (432 k-points) on 4 vCPUs (AMD EPYC).", "Our DFT code, r²SCAN single point with band energies, 4 runs (6 atoms): from 3 s (98 k-points, bands at 14 k-points) to 6 s (243 k-points, bands at 4 k-points) on 4 vCPUs (AMD EPYC), summing to 19 s.", "Our DFT code, HSE06 single point with band energies (6 atoms, 243 k-points, bands at 4 k-points): 52 s on 16 vCPUs (AMD EPYC).", "Our DFT code, r²SCAN DFPT Γ-point phonons, permittivity and Born charges with their ground state (6 atoms, 243 k-points, further k-points of its own for the field's response): 17 s on 16 vCPUs (AMD EPYC).", "pydefect, finite-size charge corrections, 46 runs: 2 to 4 s each on 4 vCPUs, summing to 1.9 min.", "Our DFT code, r²SCAN+rVV10 relaxation of a supercell's atoms, to compare its spins, 4 runs (53 atoms, 1 k-point): from 38 s (1 step) to 3.8 min (spin-polarised, 4 steps) on 4 vCPUs (Intel Xeon), summing to 7.1 min.", "Its runs, timed or not, include those on the perfect crystal, and any on an element, but not those behind its hull of competing phases."]}}